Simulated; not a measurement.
{"material": "amorphous SiO₂/largely crystalline HfO₂ with an oxide layer of 75% Pm and 25% Pb", "family": "dipole layers between amorphous silica and largely crystalline hafnia", "design": {"dopant": "Pm", "codopant": "Pb", "share": 25}, "added_cations_1e14_per_cm2": {"Pb": 1.81, "Pm": 5.44}, "method": "Learned potentials made this structure. NEP89 quenched the two films, and PET-MAD relaxed them, and then, with every mass set to 25 u, melted the middle of the stack at 5000 K, held it at 3200 K for 4.5 ps, cooled it to 1400 K in 9 ps and then to 100 K, and relaxed it. r²SCAN in our DFT code at 500 eV (PAW, Γ point, dipole correction) then relaxed it for up to 12 steps, towards 0.12 eV/Å. Atoms tagged 0 stayed where the potentials put them, and those tagged 2 moved as one body. The undoped stacks' and crystalline oxides' values were calculated beforehand in our DFT code, with the same PAW files. A threshold shift is the vacuum step of a blank, which is the same stack with a layer of HfO₂, less this stack's. The learned potential is poor for open 4f shells, so it melted La in place of Pm, and only the DFT relaxation tells the two apart. There Pm is trivalent, with its 4f electrons held in the core, so their levels are left out of the gap.", "check_against_measurements": "This method missed its check: for six elements, differences between mean shifts were 0.32 V off, where 0.25 was allowed and predicting no change gives 0.44. That supports a large change's direction, and not its size. The other quantities are unchecked. No measured shift was compared for Pb. No measured shift was compared for Pm.", "limits": "There is no silicon channel, gate metal or fixed charge, and the layer was put at the interface by hand. The potentials have no explicit long-range electrostatics. PET-MAD's energies favour large dipoles more than r²SCAN's do, so it probably exaggerates differences between layers. The slab's free faces can set its gap. The melt's height is fixed by an assumed volume for each oxide, which the added thickness mostly repeats.", "note": "This is one small glass. Its step scatters from glass to glass by 0.6 to 1.2 V, depending on the layer, so only the mean of many is a prediction. A state's shares are as our DFT code divides it among the atoms, and another division would give other shares.", "caution": "Some of these results are doubtful; see the notes after them.", "zero_of_the_shifts": "The blank only adds HfO₂ to HfO₂, which should shift nothing, yet its vacuum step lies 0.26 ± 0.05 V from that of the stack with no layer, for an unknown cause. So the zero of these shifts is unsure by about that much, and those from the blank were mostly more negative than the measured ones.", "threshold_shift_of_all_cells_V": {"mean": -0.621, "standard_error": 0.069, "cells": 128, "mean_from_the_stack_with_no_layer": -0.356}, "r2SCAN": {"vacuum_step_hafnia_less_silica_eV": -0.711, "slab_gap_eV": 4.167, "highest_filled_state_shares": {"Si": 0.01, "O": 0.96, "Hf": 0.03, "Pm": 0.01, "Pb": 0.0}, "lowest_empty_state_shares": {"Si": 0.03, "O": 0.41, "Hf": 0.05, "Pm": 0.04, "Pb": 0.47}, "threshold_shift_V": -1.121, "largest_force_left_eV_per_angstrom": 0.088, "dopants": {"Pb": {"effective_coordination_number": 3.7, "oxygen_bond_angstrom": 2.366, "share_of_its_oxygens_on_Si": 0.5, "share_of_its_oxygens_on_Hf": 0.62}, "Pm": {"effective_coordination_number": 5.59, "oxygen_bond_angstrom": 2.383, "share_of_its_oxygens_on_Si": 0.25, "share_of_its_oxygens_on_Hf": 0.79}}, "Si_O_Si_bridges": 43, "oxygens_on_one_Si": 10, "O_O_bonds": 0}, "structure_from_the_learned_potentials": {"cell_angstrom": [10.5, 10.5, 30.0], "elements": "Si O O O O Si O Si O O O O O O O O Si O O O O Si Si O Si Si Si Si O O O O O O O O O Si O O O Si Si O O O Si O Si Si Si Si O O Si O O O O O O O Si Si O O Si Si O Si O O Hf O O O Hf O O Hf O Hf Hf Hf O O O Hf Hf Hf O O O O O O O O O O O Hf O Hf Hf O O O Hf Hf O Hf O Hf O O O O O Hf Hf O O O O O Hf O O O O Hf Hf O Hf O O O O O O O Hf Hf O O O Pm Pb O O Pm O Pm O O Pm O O Pm Pm Pb O", "tags": "1111100110011010000000000111011101111111110010011001101101101011000000012121111111212112121212121221222211211111112122222122211122122111222212221111111111111111111", "positions_angstrom": [[2.735, 0.198, 11.387], [6.81, 4.196, 13.991], [8.469, 5.006, 11.744], [2.702, 9.461, 12.4], [4.128, 0.13, 10.572], [8.188, 0.898, 7.025], [1.486, 5.811, 5.376], [2.91, 3.049, 12.797], [10.373, 3.24, 11.359], [5.612, 6.841, 7.372], [10.018, 4.666, 8.635], [8.102, 3.026, 10.096], [7.597, 2.939, 16.192], [2.063, 1.444, 7.996], [8.799, 9.092, 10.539], [3.98, 1.221, 6.047], [5.26, 0.381, 6.618], [0.76, 6.857, 7.691], [5.217, 0.581, 8.218], [10.128, 4.132, 6.129], [8.543, 2.496, 7.351], [6.962, 6.324, 8.171], [1.515, 7.2, 6.285], [6.756, 0.891, 6.213], [4.861, 9.972, 9.327], [9.848, 4.402, 12.368], [9.423, 2.178, 10.58], [6.489, 0.199, 13.641], [9.312, 0.175, 6.05], [2.708, 4.16, 11.641], [6.093, 3.846, 11.537], [0.482, 5.589, 12.355], [3.102, 7.544, 6.499], [9.735, 9.156, 13.029], [1.895, 3.345, 14.005], [2.668, 1.61, 12.134], [6.253, 9.379, 9.925], [0.452, 2.791, 14.604], [1.548, 0.04, 10.285], [10.256, 1.642, 9.314], [6.796, 5.453, 9.592], [5.956, 3.249, 13.043], [1.259, 4.335, 6.089], [4.125, 8.691, 8.634], [1.565, 5.777, 9.944], [7.865, 5.227, 7.305], [2.407, 1.551, 6.366], [8.495, 5.477, 15.65], [7.24, 4.435, 15.557], [0.943, 5.465, 8.512], [9.067, 4.085, 7.384], [7.742, 9.154, 9.319], [4.388, 3.202, 13.425], [0.387, 9.993, 7.915], [8.8, 9.891, 11.957], [0.397, 1.204, 14.449], [1.448, 0.438, 5.67], [9.086, 0.957, 11.587], [2.684, 6.775, 12.133], [7.754, 7.709, 8.604], [9.812, 3.71, 13.827], [8.077, 10.421, 8.37], [7.369, 4.376, 10.688], [1.913, 5.545, 11.492], [0.643, 8.482, 5.732], [5.111, 9.277, 6.293], [0.287, 9.986, 6.292], [4.492, 8.036, 7.177], [2.027, 2.975, 5.632], [0.948, 0.635, 8.916], [1.867, 4.512, 7.592], [0.475, 3.087, 16.204], [8.4, 9.757, 23.086], [8.102, 2.709, 21.059], [4.52, 9.75, 24.572], [4.571, 7.936, 17.435], [2.283, 1.319, 20.341], [7.244, 7.902, 18.907], [8.2, 6.406, 20.981], [9.226, 7.786, 19.691], [5.853, 3.687, 19.991], [6.044, 6.406, 17.758], [0.566, 0.996, 24.183], [5.191, 9.164, 15.797], [7.285, 1.008, 22.802], [1.808, 5.892, 16.608], [7.54, 1.4, 18.839], [5.817, 1.003, 24.196], [7.679, 4.549, 20.188], [3.157, 6.241, 23.092], [2.7, 9.854, 20.936], [1.711, 9.743, 24.61], [2.866, 6.236, 21.008], [4.52, 6.245, 24.573], [7.286, 9.815, 12.555], [1.712, 6.241, 24.61], [2.433, 8.356, 18.659], [6.965, 6.257, 24.624], [1.715, 2.742, 24.609], [9.682, 4.168, 19.551], [4.57, 4.501, 22.608], [0.568, 7.994, 24.187], [4.566, 0.998, 22.611], [0.567, 4.494, 24.186], [2.539, 7.722, 16.633], [4.329, 5.37, 18.253], [4.523, 2.753, 24.565], [5.606, 6.298, 20.213], [7.452, 1.079, 16.932], [1.729, 8.028, 20.481], [2.178, 4.245, 19.227], [4.074, 9.748, 18.544], [9.13, 0.0, 16.991], [0.812, 4.476, 20.637], [9.813, 1.008, 22.599], [3.852, 1.149, 19.048], [9.817, 8.002, 22.603], [4.57, 7.993, 22.614], [9.77, 9.757, 24.557], [5.816, 4.503, 24.198], [8.403, 6.257, 23.092], [3.496, 2.831, 21.034], [7.288, 8.005, 22.806], [6.966, 2.754, 24.618], [6.962, 9.754, 24.615], [5.291, 9.532, 20.141], [4.13, 4.778, 20.159], [6.62, 7.78, 16.021], [2.039, 0.993, 22.795], [9.771, 6.251, 24.565], [0.783, 2.519, 21.009], [8.401, 2.758, 23.087], [3.156, 9.744, 23.093], [0.335, 6.542, 20.211], [6.41, 8.049, 20.736], [9.659, 7.387, 17.78], [9.814, 4.505, 22.602], [2.043, 7.992, 22.802], [7.287, 4.51, 22.807], [2.039, 4.493, 22.796], [5.714, 10.433, 17.316], [9.773, 2.753, 24.559], [5.818, 8.001, 24.2], [3.155, 2.745, 23.088], [3.218, 9.914, 16.613], [0.897, 8.572, 15.726], [8.108, 9.434, 20.921], [9.992, 5.009, 17.334], [4.569, 7.96, 12.684], [1.064, 1.035, 18.806], [0.116, 9.165, 20.048], [0.988, 0.467, 16.559], [5.038, 10.015, 13.867], [1.192, 8.124, 13.448], [5.928, 5.071, 16.248], [7.12, 10.42, 15.124], [8.801, 8.358, 15.917], [3.632, 7.868, 14.861], [6.503, 1.728, 13.163], [9.518, 0.995, 20.037], [5.882, 1.474, 20.52], [3.075, 4.071, 16.949], [7.635, 5.236, 18.353]]}, "structure_after_r2SCAN": {"cell_angstrom": [10.5, 10.5, 30.0], "elements": "Si O O O O Si O Si O O O O O O O O Si O O O O Si Si O Si Si Si Si O O O O O O O O O Si O O O Si Si O O O Si O Si Si Si Si O O Si O O O O O O O Si Si O O Si Si O Si O O Hf O O O Hf O O Hf O Hf Hf Hf O O O Hf Hf Hf O O O O O O O O O O O Hf O Hf Hf O O O Hf Hf O Hf O Hf O O O O O Hf Hf O O O O O Hf O O O O Hf Hf O Hf O O O O O O O Hf Hf O O O Pm Pb O O Pm O Pm O O Pm O O Pm Pm Pb O", "tags": "1111100110011010000000000111011101111111110010011001101101101011000000012121111111212112121212121221222211211111112122222122211122122111222212221111111111111111111", "positions_angstrom": [[2.678, 0.208, 11.397], [6.483, 4.508, 13.887], [8.302, 5.094, 11.652], [2.539, 9.496, 12.426], [4.086, 0.085, 10.589], [8.188, 0.898, 7.025], [1.486, 5.811, 5.376], [2.706, 3.093, 12.785], [10.252, 3.341, 11.372], [5.612, 6.841, 7.372], [10.018, 4.666, 8.635], [8.019, 3.018, 10.101], [7.257, 3.408, 16.136], [2.063, 1.444, 7.996], [8.753, 9.113, 10.592], [3.98, 1.221, 6.047], [5.26, 0.381, 6.618], [0.76, 6.857, 7.691], [5.217, 0.581, 8.218], [10.128, 4.132, 6.129], [8.543, 2.496, 7.351], [6.962, 6.324, 8.171], [1.515, 7.2, 6.285], [6.756, 0.891, 6.213], [4.861, 9.972, 9.327], [9.69, 4.559, 12.294], [9.387, 2.22, 10.581], [6.364, 0.455, 13.533], [9.312, 0.175, 6.05], [2.496, 4.208, 11.635], [5.906, 3.938, 11.431], [0.306, 5.759, 12.244], [3.102, 7.544, 6.499], [9.618, 9.216, 13.126], [1.681, 3.414, 13.983], [2.538, 1.641, 12.104], [6.248, 9.388, 9.922], [0.186, 3.121, 14.652], [1.536, 0.01, 10.258], [10.269, 1.672, 9.337], [6.706, 5.442, 9.526], [5.752, 3.436, 12.968], [1.259, 4.335, 6.089], [4.125, 8.691, 8.634], [1.569, 5.861, 9.926], [7.865, 5.227, 7.305], [2.407, 1.551, 6.366], [8.18, 5.886, 15.472], [6.903, 4.874, 15.436], [0.943, 5.465, 8.512], [9.067, 4.085, 7.384], [7.739, 9.156, 9.333], [4.201, 3.259, 13.375], [0.387, 9.993, 7.915], [8.742, 9.954, 11.994], [-0.048, 1.55, 14.608], [1.448, 0.438, 5.67], [9.104, 0.991, 11.591], [2.565, 6.808, 12.277], [7.754, 7.709, 8.604], [9.598, 4.01, 13.795], [8.077, 10.421, 8.37], [7.241, 4.376, 10.636], [1.795, 5.647, 11.508], [0.643, 8.482, 5.732], [5.111, 9.277, 6.293], [0.287, 9.986, 6.292], [4.492, 8.036, 7.177], [2.027, 2.975, 5.632], [0.948, 0.635, 8.916], [1.867, 4.512, 7.592], [0.228, 3.622, 16.192], [8.014, 10.498, 22.899], [7.689, 3.416, 20.862], [4.133, 10.491, 24.385], [4.297, 8.605, 17.414], [1.918, 2.042, 20.165], [6.904, 8.555, 18.731], [7.848, 7.135, 20.801], [8.89, 8.408, 19.443], [5.412, 4.3, 19.752], [5.716, 7.0, 17.521], [0.179, 1.737, 23.996], [4.876, 9.714, 15.724], [6.899, 1.749, 22.616], [1.381, 6.408, 16.392], [7.244, 1.904, 18.745], [5.43, 1.744, 24.009], [7.194, 5.262, 20.024], [2.771, 6.982, 22.905], [2.334, 10.572, 20.746], [1.324, 10.484, 24.423], [2.575, 7.02, 20.821], [4.133, 6.986, 24.386], [7.215, 9.984, 12.566], [1.325, 6.982, 24.424], [2.076, 9.004, 18.547], [6.578, 6.998, 24.437], [1.328, 3.483, 24.422], [9.266, 4.922, 19.367], [4.183, 5.242, 22.421], [0.181, 8.735, 24.0], [4.179, 1.739, 22.424], [0.18, 5.235, 23.999], [2.263, 8.17, 16.655], [3.893, 6.127, 18.052], [4.136, 3.494, 24.378], [5.365, 6.859, 20.111], [7.166, 1.541, 16.852], [1.337, 8.734, 20.372], [1.742, 4.971, 19.052], [3.702, 10.436, 18.436], [8.823, 0.376, 16.944], [0.358, 5.141, 20.469], [9.426, 1.749, 22.412], [3.544, 1.853, 18.933], [9.43, 8.743, 22.416], [4.183, 8.734, 22.427], [9.383, 10.498, 24.37], [5.43, 5.244, 24.011], [8.016, 6.998, 22.905], [3.039, 3.612, 20.856], [6.901, 8.746, 22.619], [6.579, 3.496, 24.431], [6.576, 10.496, 24.428], [4.982, 10.238, 19.97], [3.743, 5.485, 19.975], [6.312, 8.304, 15.91], [1.652, 1.734, 22.608], [9.384, 6.993, 24.378], [0.34, 3.179, 20.794], [8.014, 3.499, 22.9], [2.769, 10.485, 22.906], [-0.014, 7.24, 20.128], [6.094, 8.727, 20.543], [9.32, 7.87, 17.576], [9.428, 5.246, 22.415], [1.657, 8.733, 22.615], [6.901, 5.251, 22.62], [1.653, 5.234, 22.61], [5.351, 11.097, 17.141], [9.387, 3.494, 24.372], [5.432, 8.742, 24.014], [2.769, 3.486, 22.901], [2.88, 10.451, 16.475], [0.635, 8.999, 15.681], [7.727, 10.196, 20.766], [9.62, 5.559, 17.165], [4.434, 8.048, 12.818], [0.688, 1.652, 18.675], [-0.282, 9.841, 19.826], [0.633, 0.775, 16.575], [4.88, 10.323, 13.7], [1.106, 8.206, 13.559], [5.594, 5.588, 16.065], [6.911, 10.799, 15.062], [8.538, 8.916, 15.73], [3.343, 8.25, 14.88], [6.448, 1.975, 13.045], [9.17, 1.608, 19.952], [5.591, 2.13, 20.349], [2.652, 4.581, 16.858], [7.257, 5.86, 18.167]]}, "notes_on_the_results": {"known_limit": "Where our DFT code holds a lanthanide's 4f shell in the core, it uses pslibrary's PAW files with an added f projector. That projector was set by agreement with VASP, so a repeat in VASP isn't wholly independent. "}, "run_times": ["melt and quench of 2 cells with the learned potential PET-MAD, 64 runs (163 atoms): 2,333 to 4,987 s each on 4 vCPUs (AMD EPYC, Intel Xeon).", "r²SCAN relaxation in our DFT code, 128 runs (163 atoms): 156 to 1,598 s each on 16 vCPUs (AMD EPYC, Intel Xeon).", "HSE06 single point in our DFT code, 4 runs (163 atoms): 1,265 to 1,348 s each on 16 vCPUs (AMD EPYC, Intel Xeon)."]}